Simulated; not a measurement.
{"formula": "LaY3O6", "space_group": "C2", "property": "vacancy", "of": {"defect": "O vacancy", "site": ["O", "4c", 0.1534, 0.6302, 0.5256], "charge": 0}, "method": {"name": "r²SCAN supercell, relaxed in a fixed cell", "program": "dft", "known_error": "In 25 pure metals the vacancy's energy was 0.3 eV from the measured one on average and up to 1.1 eV off, and O's in twelve oxides 0.8 eV and up to 1.9; no alloy or metallic compound was checked, and of magnetic compounds only two oxides, whose O vacancies were 0.3 and 0.9 eV too high."}, "notes": ["It is in a supercell of 80 atoms that repeats every 10.8 Å.", "In the compound the chemical potential of O is at most its element's, and wherever it is lower, the vacancy costs less by as much.", "Only the neutral defect was calculated, though in a crystal with a gap a charged one may cost less.", "An element's sites are numbered in the order in which the structure lists them.", "The remaining notes are on the crystal's structure and ground state.", "The gap in r²SCAN is typically 20 to 30% too narrow, by our tests."], "values": {"formation_energy_with_its_atom_put_in_its_element_eV": 6.84, "the_same_with_no_atom_moved_eV": 7.02, "element_as": "O₂ molecules", "change_of_net_moment_muB": 0.0}, "structure": {"cell": {"a": 15.293, "b": 10.789, "c": 10.785, "beta": 134.85}, "sites": [["La", "2a", 0, 0, 0], ["La", "2a", 0, 0.4939, 0], ["La", "4c", 0.03, 0.7764, 0.2831], ["Y", "2b", 0, 0.0609, 0.5], ["Y", "2b", 0, 0.5543, 0.5], ["Y", "4c", 0.0344, 0.2758, 0.7812], ["Y", "4c", 0.2415, 0.2789, 0.7386], ["Y", "4c", 0.2485, 0.5261, 0.9667], ["Y", "4c", 0.2487, 0.0262, 0.5339], ["Y", "4c", 0.2497, 0.2742, 0.249], ["O", "4c", 0.1056, 0.4049, 0.7045], ["O", "4c", 0.114, 0.1517, 0.0087], ["O", "4c", 0.1152, 0.1755, 0.4747], ["O", "4c", 0.1156, 0.9096, 0.5266], ["O", "4c", 0.1232, 0.3699, 0.2684], ["O", "4c", 0.1227, 0.6482, 0.2189], ["O", "4c", 0.123, 0.6698, 0.7568], ["O", "4c", 0.1317, 0.8761, 0.993], ["O", "4c", 0.1519, 0.1361, 0.7811], ["O", "4c", 0.1534, 0.6302, 0.5256], ["O", "4c", 0.1565, 0.4112, 0.0219], ["O", "4c", 0.1591, 0.9171, 0.2917]], "relaxed_in": "r²SCAN", "starting_structure": "a guess, made by putting other elements into another crystal's structure, and relaxing or resizing it with learned potentials"}, "ground_state": {"method": "r²SCAN", "program": "dft", "energy_above_hull_meV_per_atom": 22, "magnetic_order": "none"}, "notes_on_the_results": {"notes": ["Of the sites that DFT relaxed, the cheapest is O10.", "Relaxing moves the nearest atoms: 3 Y by 0.09 Å outwards on average; 1 La by 0.02 Å outwards.", "The crystal's gap in r²SCAN is 4.17 eV, and the vacancy leaves 2.0 electrons in it, about 3.2 eV above the valence band.", "A learned potential (PET-OMat) gave DFT its first guesses, and found no other low minimum by pushing the atoms around this vacancy. Also relaxed: O5, at the same energy (its largest move is Y's 0.14 Å and its highest filled level lies about 3.1 eV above the valence band); O9, 0.01 eV higher (its largest move is Y's 0.11 Å and its highest filled level lies about 3.2 eV above the valence band); O8, 0.01 eV higher (its largest move is Y's 0.12 Å and its highest filled level lies about 3.1 eV above the valence band); O4, 0.07 eV higher; O12, 0.07 eV higher; O3, 0.07 eV higher; O6, 0.07 eV higher; O11, 0.07 eV higher; O7, 0.08 eV higher; O1, 0.08 eV higher; O2, 0.09 eV higher."]}, "run_times": {"this_property": ["The learned potential PET-OMat, relaxations of a supercell with a vacancy (79 atoms, 12 defect positions): 81 s on 16 vCPUs (AMD EPYC).", "r²SCAN relaxation in a fixed cell, 21 runs (4 k-points): from 21 s (79 atoms, 6 steps) to 1.8 min (79 atoms, spin-polarised, 5 steps) on 16 vCPUs, summing to 18 min.", "r²SCAN single point, 49 runs: from 15 s (40 atoms, 32 k-points) to 4.5 min (79 atoms, 16 k-points, spin-polarised) on 16 vCPUs, summing to 80 min.", "r²SCAN single point (40 atoms, 2×2×2 k-mesh): 21 s on 4 vCPUs (Intel Xeon).", "Together these used 26 vCPU-hours.", "Its runs, timed or not, include those on the perfect crystal, but not any shared ones behind its element's energy."]}}